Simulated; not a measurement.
{"subject": "Segregation of Ta in place of Ni to the Σ3 (112)[1-10] symmetric tilt boundary of NiAl (CsCl type)", "series": ["Guests in place of Ni at the Σ3 (112)[1-10] symmetric tilt boundary of NiAl (CsCl type), in which the guest changes", "Ta in place of Ni at the grain boundaries of NiAl (CsCl type), in which the boundary changes"], "method": "Plane-wave PAW r²SCAN, at a cutoff of 480 eV, with no spin–orbit coupling, zero-point energy or entropy. The periodic cell has 176 sites and one guest for every 0.80 nm² of the boundary, 9.5 Å from its images. Its size is fixed, and its second boundary, whose atoms are held, is 13.0 Å away. The learned potential PET-MAD proposed forms at the boundary from 33 starts. r²SCAN relaxed 4 of those forms, mostly the likeliest to be lowest. The perfect crystal, in a cell of 128 sites, was searched likewise. Throughout, the perfect crystal included, the guest replaces one Ni atom. It may prefer another sort of site, which isn't compared here. A guest beside a vacancy wasn't tried, and a large one may lie lower there. Relaxations ran to 0.015 eV/Å, looser than the program's default, on 5 k-points with a Gaussian smearing of 0.25 eV. Each energy is a single point on 29 k-points, at a smearing of 0.15 eV, with a search for lower electronic states, extrapolated to no smearing. In those the program solves a few k-points and interpolates to the rest, which isn't its default, and the search's trials take a coarser mesh. The other cells' meshes are about as dense. The other methods are such single points on r²SCAN's lowest structures, scaled to their own volume of NiAl: PBEsol (360 eV, lengths × 0.9993) and RPBE (360 eV, lengths × 1.0186). Neighbours are an element's atoms up to 1.25 times as far as its nearest. A Bader charge is left out where the program warned that the basins are ill-defined. A segregation energy is a form's energy less that of the guest's lowest form in the perfect crystal, so a negative one means that the boundary binds it. The perfect crystal's lowest form was also relaxed in r²SCAN in a cell of 432 sites. That changes its lowest energy by -0.10 eV in r²SCAN, and the segregation energies count from there. PBEsol and RPBE take r²SCAN's change. Whether the guest would dissolve or precipitate isn't tested.", "known_errors": "In our tests on 6 cases in conducting compounds, twice the area moved the lowest segregation energy by 0.03 eV on average (3% of the mean size, and at most 0.05 eV), and the change in the work of separation by 0.02 eV on average (2% of the mean size, and at most 0.03 eV). Harder searches on other potentials found a form over 0.05 eV lower, in the bulk or at the boundary, in 1 of 20 random cases, and on the faces in 1 of 20. The wider cells were of NiAl, RuAl and TiN, the searches were in those, ZrN and TaN, and neither had a silicide or an antisite. ", "lab_check": "Too few measurements could be compared to pass or fail our segregation energies in conducting compounds. Against the only one, a loosely measured free energy in NiAl, r²SCAN bound the guest too strongly, by 438% of the measured size.", "clean_boundary": {"method": "r²SCAN", "crystal": "CsCl type", "sigma": 3, "disorientation_deg": 60.0, "energy_J_m2": 0.427, "excess_volume_A": 0.12, "work_of_separation_J_m2": 3.9, "roomiest_hole_radius_A": 1.81, "roomiest_hole_radius_in_the_bulk_A": 1.6, "repeat_in_coincidence_cells": 1, "found_by": "A search of 1,011 trials on interatomic potentials, ranked by the learned PET-MAD, varied the grains' slide, the boundary's number of atoms and its repeat, at the crystal's composition. r²SCAN relaxed the lowest candidates, and this is the lowest of those that ended soundly, or the simplest that ties with it."}, "in_the_perfect_crystal": [{"form": "in place of Ni", "r²SCAN": {"site_without_the_guest": {"neighbours": "8 Al at a mean 2.48 Å and 6 Ni at a mean 2.86 Å", "Voronoi_volume_A3": 11.7}, "guest_to_neighbours_A": {"Al": [2.62, 2.62, 2.62, 2.62, 2.62, 2.62, 2.62, 2.62], "Ni": [2.85, 2.85, 2.86, 2.86, 2.86, 2.86]}, "guest_Voronoi_volume_A3": 13.2, "largest_move_of_the_host_A": 0.14, "guest_Bader_charge_e": -1.53}}], "at_the_boundary": [{"form": "in place of Ni, on the plane (the roomiest site)", "such_places_per_nm2": 4.98, "r²SCAN": {"site_without_the_guest": {"neighbours": "8 Al at a mean 2.52 Å and 6 Ni at a mean 2.88 Å", "Voronoi_volume_A3": 12.3}, "guest_to_neighbours_A": {"Al": [2.54, 2.65, 2.65, 2.68, 2.71, 2.71, 2.71, 2.71], "Ni": [2.73, 2.73, 2.73, 2.73, 3.02, 3.02]}, "guest_Voronoi_volume_A3": 13.5, "largest_move_of_the_host_A": 0.26, "guest_Bader_charge_e": -1.1, "segregation_energy_eV": -0.85}}, {"form": "in place of Ni, 1.3 Å from the plane", "such_places_per_nm2": 9.96, "r²SCAN": {"site_without_the_guest": {"neighbours": "7 Al at a mean 2.49 Å and 6 Ni at a mean 2.80 Å", "Voronoi_volume_A3": 12.0}, "guest_to_neighbours_A": {"Ni": [2.43, 2.77, 2.77, 2.88, 2.88, 3.03], "Al": [2.6, 2.65, 2.66, 2.66, 2.67, 2.67, 2.73]}, "guest_Voronoi_volume_A3": 13.5, "largest_move_of_the_host_A": 0.21, "segregation_energy_eV": -0.56}}, {"form": "in place of Ni, 2.4 Å from the plane", "such_places_per_nm2": 9.96, "r²SCAN": {"site_without_the_guest": {"neighbours": "8 Al at a mean 2.48 Å and 6 Ni at a mean 2.88 Å", "Voronoi_volume_A3": 11.8}, "guest_to_neighbours_A": {"Al": [2.59, 2.6, 2.6, 2.61, 2.63, 2.63, 2.65, 2.65], "Ni": [2.79, 2.79, 2.86, 2.89, 2.89, 2.9]}, "guest_Voronoi_volume_A3": 13.2, "largest_move_of_the_host_A": 0.17, "guest_Bader_charge_e": -1.41, "segregation_energy_eV": -0.07}}, {"form": "in place of Ni, 3.6 Å from the plane (the tightest site)", "such_places_per_nm2": 9.96, "r²SCAN": {"site_without_the_guest": {"neighbours": "8 Al at a mean 2.47 Å and 6 Ni at a mean 2.86 Å", "Voronoi_volume_A3": 11.6}, "guest_to_neighbours_A": {"Al": [2.59, 2.59, 2.6, 2.6, 2.61, 2.61, 2.63, 2.63], "Ni": [2.8, 2.8, 2.8, 2.87, 2.91, 2.91]}, "guest_Voronoi_volume_A3": 13.0, "largest_move_of_the_host_A": 0.17, "segregation_energy_eV": 0.15}}], "lowest_form": {"segregation_energy_eV": {"r²SCAN": -0.85, "PBEsol": -0.79, "RPBE": -0.72}, "agreement": "The methods agree on the sign. In r²SCAN, PBEsol and RPBE the boundary binds the guest. They span 0.13 eV, or 15% of the largest."}, "cohesion": {"method": "The cell is parted at a weak cut, though not the weakest, by 13 Å of vacuum, with a dipole correction, and relaxed. The change in the work of separation is the guest's energy on the faces less that in its lowest form at the boundary (Rice and Wang's measure), so a positive one strengthens it and a negative one embrittles it. This is ideal brittle parting, with no plasticity, and it matters only as far as the guest gathers there. r²SCAN relaxed 3 of the potential's forms on the faces.", "lab_check": "Too few measurements could be compared to pass or fail our changes to cohesion in conducting compounds. r²SCAN had the right sign for 0 of 2 guests that mechanical tests find to strengthen NiAl's boundaries, or for 2 of 2 with the guest left where the cut finds it. No other compound was checked.", "with_the_guest_in_its_lowest_form_on_or_just_under_either_face": {"form": "in place of Ni, 0.7 Å beneath the outermost plane of a face that ends in Al and Ni, though open to the vacuum", "r²SCAN": {"site_without_the_guest": {"neighbours": "7 Al at a mean 2.48 Å and 5 Ni at a mean 2.82 Å", "Voronoi_volume_A3": 13.9}, "guest_off_that_site_A": 0.42, "guest_to_neighbours_A": {"Ni": [2.56, 2.56, 3.07, 3.07, 3.14], "Al": [2.62, 2.65, 2.67, 2.67, 2.77, 2.77, 2.86]}, "largest_move_of_the_host_A": 0.38, "guest_Bader_charge_e": -0.15, "change_in_work_function_eV": 0.1, "segregation_energy_eV": -1.12}, "change_in_work_of_separation_eV_per_guest": {"r²SCAN": -0.27, "PBEsol": -0.22, "RPBE": -0.11}, "at_this_coverage": {"r²SCAN": {"J_m2": -0.05, "percent_of_the_clean_work": -1.4}}, "agreement": "The methods agree on the sign. In r²SCAN, PBEsol and RPBE it lowers the work of this parting, which may not be the easiest. They span 0.16 eV, or 59% of the largest."}, "with_the_guest_left_where_that_cut_finds_it": {"form": "in place of Ni, 0.3 Å beyond the outermost plane of a face that ends in Al and Ni", "r²SCAN": {"site_without_the_guest": {"neighbours": "5 Al at a mean 2.41 Å and 3 Ni at a mean 2.73 Å"}, "guest_off_that_site_A": 0.48, "guest_to_neighbours_A": {"Al": [2.57, 2.66, 2.71, 2.72, 2.72], "Ni": [2.62, 2.62, 3.26]}, "largest_move_of_the_host_A": 0.51, "guest_Bader_charge_e": -0.69, "change_in_work_function_eV": -0.12, "segregation_energy_eV": -0.69}, "change_in_work_of_separation_eV_per_guest": {"r²SCAN": 0.16, "PBEsol": 0.25, "RPBE": 0.31}, "at_this_coverage": {"r²SCAN": {"J_m2": 0.03, "percent_of_the_clean_work": 0.8}}, "agreement": "The methods agree on the sign. In r²SCAN, PBEsol and RPBE it raises the work of this parting, which isn't the easiest. They span 0.15 eV, or 48% of the largest."}}, "structure": {"about": "The lowest form at the boundary, relaxed in r²SCAN, in Å, from the guest outwards. The boundary is normal to z.", "cell": [[8.1, 4.96, 0.0], [-8.1, 4.96, 0.0], [0.0, 0.0, 25.951]], "atoms": "Ta 0.00 0.00 0.00; Al 0.00 -2.54 0.00; Al 0.00 -0.62 -2.57; Al 0.00 -0.62 2.57; Al 0.00 2.68 0.00; Al 2.08 1.11 1.33; Al -2.08 1.11 -1.33; Al -2.08 1.11 1.33; Al 2.09 1.11 -1.33; Ni -1.97 -1.39 1.28; Ni -1.97 -1.39 -1.28; Ni 1.98 -1.39 1.28; Ni 1.98 -1.39 -1.28; Ni 0.00 1.86 2.38; Ni 0.00 1.86 -2.38; Ni 0.00 -3.10 2.42; Ni 0.00 -3.10 -2.42; Ni 4.07 0.22 0.00; Ni -4.07 0.23 0.00; Ni -2.05 0.22 -3.62; Ni 2.05 0.22 3.62; Ni -2.05 0.22 3.62; Ni 2.05 0.22 -3.62; Ni -2.04 3.59 1.27; Ni 2.04 3.59 1.27; Ni -2.04 3.59 -1.27; Ni 2.04 3.59 -1.27; Al -4.01 -2.24 0.00; Al 4.01 -2.24 0.00; Al -2.02 -2.25 3.60; Al 2.02 -2.25 3.60; Al -2.02 -2.25 -3.60; Al 2.03 -2.25 -3.60; Al -4.04 -0.59 -2.40; Al -4.04 -0.59 2.40; Al 4.04 -0.59 2.40; Al 4.05 -0.59 -2.40; Ni 0.00 -4.86 0.00; Al 0.00 1.05 4.76; Al 0.00 1.05 -4.76; Al -2.04 2.71 3.58; Al -2.03 2.71 -3.58; Al 2.04 2.71 3.58; Al 2.04 2.72 -3.58; Al 0.00 4.34 2.40; Al 0.00 4.34 -2.40; Ni 0.00 -1.45 4.82; Ni 0.00 -1.45 -4.82; Ni -4.08 1.92 -2.35; Ni -4.09 1.92 2.35; Ni 4.09 1.92 2.35; Ni 4.09 1.92 -2.35; Ni 0.00 3.51 4.73; Ni 0.00 3.51 -4.73; Al 0.00 -3.93 4.76; Al 0.00 -3.93 -4.76; Al -6.08 1.04 -1.32; Al 6.08 1.04 1.32; Al -6.08 1.04 1.32; Al 6.08 1.04 -1.32; Al -2.03 -0.60 -5.94; Al 2.03 -0.60 5.94; Al -2.03 -0.60 5.94; Al 2.03 -0.60 -5.94; Al -4.06 1.07 -4.74; Al -4.06 1.07 4.74; Al 4.06 1.07 4.74; Al 4.06 1.07 -4.74; Ni -4.04 -1.42 4.75; Ni -4.04 -1.42 -4.75; Ni 4.05 -1.42 -4.75; Ni 4.05 -1.42 4.75; Ni -2.03 1.87 5.90; Ni -2.03 1.87 -5.91; Ni 2.03 1.87 5.90; Ni 2.03 1.87 -5.91; Ni 2.02 -3.09 -5.91; Ni -2.02 -3.09 5.92; Ni 2.02 -3.09 5.91; Ni -2.02 -3.09 -5.92; Ni -6.08 0.21 -3.59; Ni -6.08 0.21 3.59; Ni 6.08 0.21 3.59; Ni 6.08 0.21 -3.59; Ni 0.00 0.23 7.11; Ni 0.00 0.23 -7.11; Al 0.00 -2.26 7.11; Al 0.00 -2.26 -7.11; Al 0.00 2.71 7.07; Al 0.00 2.71 -7.07; Ni -4.06 0.25 -7.10; Ni -4.06 0.25 7.10; Ni 4.06 0.25 7.10; Ni 4.06 0.25 -7.10; Al -4.05 -2.24 -7.08; Al -4.05 -2.24 7.08; Al 4.05 -2.24 7.08; Al 4.05 -2.24 -7.08; Al -6.08 -0.61 5.92; Al -6.08 -0.61 -5.92; Al 6.08 -0.61 5.92; Al 6.08 -0.61 -5.92; Ni 0.00 -4.73 -7.12; Ni 0.00 -4.73 7.11; Al -2.03 1.05 8.26; Al -2.03 1.05 -8.26; Al 2.03 1.05 8.26; Al 2.03 1.05 -8.26; Ni -2.03 -1.42 8.27; Ni 2.03 -1.42 8.27; Ni 2.03 -1.42 -8.27; Ni -2.03 -1.42 -8.27; Ni -2.02 3.53 8.25; Ni 2.02 3.53 8.25; Ni -2.02 3.54 -8.25; Ni 2.02 3.53 -8.25; Al 0.00 -0.61 -9.43; Al 0.00 -0.61 9.43; Ni 0.00 1.88 9.40; Ni 0.00 1.88 -9.40; Ni 0.00 -3.08 -9.41; Ni 0.00 -3.08 9.41; Al -4.05 -0.61 -9.42; Al -4.05 -0.61 9.42; Al 4.05 -0.61 9.42; Al 4.05 -0.61 -9.42; Al -6.07 1.05 -8.27; Al -6.08 1.05 8.27; Al 6.08 1.05 8.27; Al 6.08 1.05 -8.27; Al 0.00 4.35 9.42; Al 0.00 4.35 -9.42; Ni -4.05 1.89 -9.40; Ni -4.05 1.89 9.40; Ni 4.05 1.89 9.40; Ni 4.05 1.89 -9.40; Ni -2.03 0.20 10.63; Ni 2.03 0.20 -10.63; Ni 2.03 0.20 10.63; Ni -2.03 0.20 -10.63; Al 2.03 -2.27 10.60; Al 2.03 -2.27 -10.60; Al -2.03 -2.27 10.60; Al -2.03 -2.27 -10.60; Al 2.03 2.69 10.60; Al -2.02 2.69 -10.60; Al -2.02 2.69 10.60; Al 2.03 2.69 -10.60; Al 0.00 1.04 -11.67; Al 0.00 1.04 11.67; Ni 0.00 -1.48 -11.72; Ni 0.00 -1.48 11.72; Ni 0.00 3.48 -11.72; Ni 0.00 3.48 11.72; Ni -6.07 0.20 -10.63; Ni -6.07 0.20 10.63; Ni 6.08 0.20 10.63; Ni 6.08 0.20 -10.63; Al 0.00 -3.92 -11.67; Al 0.00 -3.92 11.67; Al -4.05 1.04 -11.67; Al -4.05 1.04 11.67; Al 4.05 1.04 -11.67; Al 4.05 1.04 11.67; Ni -4.05 -1.48 -11.72; Ni -4.05 -1.48 11.72; Ni 4.05 -1.48 -11.72; Ni 4.05 -1.48 11.72; Al -2.02 -0.61 -12.98; Al 2.03 -0.61 -12.98; Ni -2.02 1.87 -12.98; Ni 2.03 1.87 -12.98; Ni -2.02 -3.09 -12.98; Ni 2.03 -3.09 -12.98; Al -6.07 -0.61 -12.98; Al 6.08 -0.61 -12.98"}, "run_times": ["relaxations with the learned potential PET-MAD, which propose the guest's sites, 3 runs (128 to 176 atoms): 48 to 289 s each on 16 vCPUs (AMD EPYC, Intel Xeon).", "r²SCAN relaxation, 10 runs (128 to 176 atoms): 86 to 403 s each on 8 vCPUs (AMD EPYC).", "r²SCAN single point, with a search for lower electronic states, in the DFT code, 8 runs (128 to 176 atoms): 30 to 91 s each on one H200.", "r²SCAN single point, with a search for lower electronic states, in the DFT code, 6 runs (128 to 432 atoms): 42 to 261 s each on one H100.", "PBEsol stresses of the perfect crystal, for its lattice, in the DFT code (2 atoms): 5 s on 16 vCPUs (AMD EPYC).", "PBEsol single point, with a search for lower electronic states, in the DFT code, 3 runs (128 to 176 atoms): 22 to 31 s each on one H200.", "PBEsol single point, with a search for lower electronic states, in the DFT code, 3 runs (128 to 176 atoms): 56 to 456 s each on 16 vCPUs (AMD EPYC).", "RPBE stresses of the perfect crystal, for its lattice, in the DFT code (2 atoms): 7 s on 16 vCPUs (AMD EPYC).", "RPBE single point, with a search for lower electronic states, in the DFT code, 3 runs (128 to 176 atoms): 24 to 30 s each on one H200.", "RPBE single point, with a search for lower electronic states, in the DFT code, 3 runs (128 to 176 atoms): 88 to 394 s each on 16 vCPUs (AMD EPYC).", "r²SCAN relaxation, 5 runs (176 atoms): 14 to 18 s each on one H200.", "RPBE single point, with a search for lower electronic states, in the DFT code (176 atoms): 30 s on one H100.", "PBEsol single point, with a search for lower electronic states, in the DFT code (176 atoms): 32 s on one H100.", "r²SCAN relaxation (432 atoms): 17 s on one H100."]}